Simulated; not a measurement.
{"formula": "Hf2ZrN2", "space_group": "R-3m", "property": "surface energy and work function", "of": {"face": "(0 1 -1 5)", "termination": "Hf, with N at 0.13 Å beneath it as cut"}, "method": {"name": "r²SCAN on a slab", "program": "dft", "known_error": "In our r²SCAN tests, work functions were 0.2 eV too low on average and up to 0.7 (37 faces of 16 crystals), and five elements' mean surface energies within 21% of measurement; compounds' are untested."}, "notes": ["The surface stress is rough: in our test on one face of a metal, it went from 0.8 to 1.9 N/m with the mesh and the thickness.", "The slab is bare and stoichiometric. A learned potential (PET-OMat) chose its cut and starting positions, from which r²SCAN relaxed it. A reconstruction may have been missed, and no other thickness was tried.", "The values leave out spin–orbit coupling."], "values": {"surface_energy_J_per_m2": 1.71, "work_function_eV": 3.3, "tensile_surface_stress_averaged_over_directions_N_per_m": 2.5, "outer_atoms_move_out_from_slab_middle_A": {"Hf": -0.1}}, "structure": {"cell": {"a": 3.23, "c": 23.367}, "sites": [["Hf", "6c", 0, 0, 0.221], ["Zr", "3a", 0, 0, 0], ["N", "6c", 0, 0, 0.3903]], "relaxed_in": "r²SCAN", "starting_structure": "a calculated one, made by putting other elements into a structure from the Materials Project or the Crystallography Open Database and relaxing it with the learned potential PET-OMat", "slab": {"atoms": 30, "thickness_A": 14.4, "surface_cell": {"a": 3.23, "b": 9.22, "gamma": 79.9}}}, "ground_state": {"method": "r²SCAN", "program": "dft", "energy_above_hull_meV_per_atom": 0, "magnetic_order": "none"}, "notes_on_the_results": {"notes": ["The cut breaks 17.1 Hf–Hf (3.15 to 3.23 Å), 13.6 Hf–Zr (3.22 Å), 6.8 Hf–N (2.27 Å), 6.8 Zr–N (2.29 Å) and 6.8 Zr–Zr (3.23 Å) bonds per nm², for the two new faces together."]}, "run_times": {"this_property": ["The learned potential PET-OMat, first guess at the structure, which DFT may not use (5 atoms): 11 s on 4 vCPUs (AMD EPYC).", "The learned potential PET-OMat, screening and relaxations of candidate slabs, 3 runs (at most 112 atoms): from 27 s (1 face) to 2.4 min (14 faces) on 16 vCPUs (AMD EPYC), summing to 3.4 min.", "r²SCAN relaxation in a fixed cell, 3 runs (cell with vacuum): from 9 s (10 atoms, 144 k-points, 6 steps) to 57 s (30 atoms, 48 k-points, 7 steps) on 16 vCPUs, summing to 2.0 min.", "r²SCAN single point, 2 runs (30 atoms, cell with vacuum): 50 s (119 k-points) and 55 s (102 k-points) on 16 vCPUs (AMD EPYC).", "r²SCAN single point, 4 runs: from 17 s (10 atoms, 289 k-points, cell with vacuum) to 76 s (5 atoms, 2,856 k-points) on 4 vCPUs (AMD EPYC), summing to 3.4 min.", "Together these used 2.1 vCPU-hours.", "These runs were for 3 cuts of its faces together."]}}